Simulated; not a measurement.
{"formula": "CeAgH2Br8", "space_group": "P-1", "property": "band gap", "method": {"name": "HSE06, without phonons or spin–orbit coupling", "program": "dft", "known_error": "We have no test on such magnets, and in our tests on 44 magnetic insulators of 3d metals HSE06 missed the measured gap by 0.7 eV on average."}, "notes": ["Whether the gap is direct is judged in the zone of the magnetic cell, which is twice as large as the crystal's primitive cell and folds its bands.", "The remaining notes are on the crystal's structure and ground state.", "r²SCAN leaves the 4f electron of trivalent Ce at the Fermi level, which can make an insulator a metal. A partly filled 4f shell has several states in r²SCAN, and a calculation can end in one that is up to 0.1 eV per atom above the lowest.", "r²SCAN+rVV10 can choose the wrong magnetic order, or give one to a crystal that really has none."], "caution": "The crystal's structure or ground state is in some doubt; see the notes after the results.", "structure": {"cell": {"a": 6.776, "b": 7.582, "c": 7.009, "alpha": 89.92, "beta": 96.46, "gamma": 106.8}, "sites": [["Ag", "1a", 0, 0, 0], ["Ce", "1c", 0, 0.5, 0], ["H", "2i", 0.2659, 0.8817, 0.3832], ["Br", "2i", 0.2509, 0.8313, 0.8712], ["Br", "2i", 0.2402, 0.5621, 0.3493], ["Br", "2i", 0.2514, 0.2993, 0.8704], ["Br", "2i", 0.2677, 0.0735, 0.3849]], "relaxed_in": "r²SCAN+rVV10", "starting_structure": "a calculated one from the Alexandria database"}, "values": {"band_gap_eV": 1.14, "gap_type": "indirect, but nearly direct", "least_direct_gap_eV": 1.16, "sizes_of_the_largest_moments_within_atomic_spheres_μB": {"Ag": 0.3, "Br": 0.13}}, "ground_state": {"method": "r²SCAN+rVV10", "program": "dft", "energy_above_hull_meV_per_atom": 30, "band_gap_eV": 0.37, "magnetic_order": "antiferromagnetic"}, "notes_on_the_results": {"notes": ["The remaining notes are on the crystal's structure and ground state.", "Its Ce comes out tetravalent, with no moment, which is doubtful in a compound without N, O, F or Cl: in our tests Ce was trivalent in all 30 such compounds that had a gap and a measured structure, though most of their formulas ask for that. So the real crystal, if it exists, may have moments on Ce, and then a narrower gap or none, whatever the method's usual error."]}, "run_times": {"this_property": ["HSE06 single point with band energies (24 atoms, 12 k-points, bands at 12 k-points, spin-polarised): 15 min on 32 vCPUs (Intel Xeon)."]}}